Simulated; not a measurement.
{"formula": "Ba2P6O17", "space_group": "P2_1", "property": "surface energy and band edges", "of": {"face": "(0 1 0)", "terminations": ["half a plane of O, with O at 0.54 Å and 2 O at 0.72 Å beneath it as cut", "half a plane of O, with PO at 1.39 Å beneath it as cut"]}, "method": {"name": "r²SCAN on a slab", "program": "dft"}, "notes": ["The cut leaves half of one plane on each side, and a face that ends in a whole plane can have very different values.", "The cut breaks 8.5 Ba–O (2.70 to 3.14 Å) and 1.9 P–O (1.58 to 1.65 Å) bonds per nm², for the two new faces together.", "The slab's two sides differ, so its energy and stress are their means, and any pair of numbers is in the order of the terminations.", "The slab is bare and stoichiometric. A learned potential (PET-OMat) chose its cut.", "The remaining notes are on the crystal's structure and ground state.", "The gap in r²SCAN is typically 20 to 30% too narrow, by our tests."], "caution": "Some of these results are doubtful; see the notes after them.", "structure": {"cell": {"a": 7.388, "b": 13.424, "c": 7.46, "beta": 105.64}, "sites": [["Ba", "2a", 0.1148, 0, 0.2639], ["Ba", "2a", 0.163, 0.2163, 0.7048], ["P", "2a", 0.009, 0.7818, 0.8253], ["P", "2a", 0.0643, 0.4972, 0.2775], ["P", "2a", 0.3864, 0.6918, 0.8448], ["P", "2a", 0.3905, 0.4778, 0.8564], ["P", "2a", 0.3994, 0.7827, 0.4983], ["P", "2a", 0.4789, 0.4688, 0.2765], ["O", "2a", 0.0383, 0.3805, 0.3032], ["O", "2a", 0.0188, 0.2998, 0.9891], ["O", "2a", 0.0595, 0.5474, 0.4532], ["O", "2a", 0.0618, 0.0365, 0.8984], ["O", "2a", 0.0813, 0.1991, 0.2996], ["O", "2a", 0.2039, 0.821, 0.4327], ["O", "2a", 0.2272, 0.4104, 0.7952], ["O", "2a", 0.2374, 0.7727, 0.8556], ["O", "2a", 0.2759, 0.5082, 0.2533], ["O", "2a", 0.2939, 0.5879, 0.8676], ["O", "2a", 0.3691, 0.0316, 0.6132], ["O", "2a", 0.3971, 0.6903, 0.6374], ["O", "2a", 0.4319, 0.2077, 0.0205], ["O", "2a", 0.4638, 0.9859, 0.2433], ["O", "2a", 0.4726, 0.3598, 0.3478], ["O", "2a", 0.4964, 0.4574, 0.0725], ["O", "2a", 0.4905, 0.2532, 0.6297]], "relaxed_in": "r²SCAN", "starting_structure": "a calculated one from the Materials Project", "slab": {"atoms": 200, "thickness_A": 26.8, "surface_cell": {"a": 7.46, "b": 14.65, "gamma": 103.7}}}, "values": {"mean_surface_energy_J_per_m2": null, "ionisation_energy_eV": null, "electron_affinity_eV": null}, "ground_state": {"method": "r²SCAN", "program": "dft", "energy_above_hull_meV_per_atom": 0, "magnetic_order": "none"}, "notes_on_the_results": {"notes": ["As cut, the slab has an electric field inside, from a polar cut or from charge that passes between its sides, and it wasn't relaxed. Another termination of this face needn't have one. Such a field tilts a slab's levels, and makes its energy depend on its thickness. So its figures are unreliable, and none is given as a value.", "The remaining notes are on the crystal's structure and ground state.", "Learned potentials relaxed some other structures of this formula and put them higher, and DFT didn't calculate them, so one may still be lower."], "on_the_method": {"known_error": "None applies, since it gives no value."}}, "run_times": {"this_property": ["The learned potential PET-OMat, first guess at the structure, which DFT may not use (50 atoms): 13 s on 4 vCPUs (Intel Xeon).", "The learned potential PET-OMat, screening and relaxations of candidate slabs, 6 runs: from 5.1 min (at most 128 atoms, 1 face) to 21 min (at most 200 atoms, 7 faces) on 16 vCPUs, summing to 66 min.", "r²SCAN relaxation in a fixed cell, 7 runs (cell with vacuum): from 1.8 min (150 atoms, 4 k-points, 10 steps) to 5.8 min (150 atoms, 6 k-points, 10 steps) on 16 vCPUs, summing to 23 min.", "r²SCAN single point, 24 runs: from 15 s (100 atoms, 2 k-points, cell with vacuum) to 12 min (200 atoms, 32 k-points, cell with vacuum) on 16 vCPUs, summing to 57 min.", "r²SCAN single point with band energies, 4 runs: from 12 s (50 atoms, 12 k-points, bands at 1 k-point) to 6.0 min (150 atoms, 6 k-points, bands at 14 k-points, cell with vacuum) on 16 vCPUs, summing to 15 min.", "HSE06 single point (50 atoms, 12 k-points): 32 s on 32 vCPUs (AMD EPYC).", "HSE06 single point, 2 runs (100 atoms, 2 k-points, cell with vacuum): 74 s to 1.7 min each on 16 vCPUs (AMD EPYC).", "Together these used 44 vCPU-hours.", "These runs were for 7 cuts of its faces together."]}}